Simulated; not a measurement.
{"material": "amorphous SiO₂/largely crystalline HfO₂ with an oxide layer of 75% Ta and 25% Pm", "family": "dipole layers between amorphous silica and largely crystalline hafnia", "design": {"dopant": "Pm", "codopant": "Ta", "share": 75}, "added_cations_1e14_per_cm2": {"Pm": 1.81, "Ta": 5.44}, "method": "Learned potentials made this structure. NEP89 quenched the two films, and PET-MAD relaxed them, and then, with every mass set to 25 u, melted the middle of the stack at 5000 K, held it at 3200 K for 4.5 ps, cooled it to 1400 K in 9 ps and then to 100 K, and relaxed it. r²SCAN in our DFT code at 500 eV (PAW, Γ point, dipole correction) then relaxed it for up to 12 steps, towards 0.12 eV/Å. Atoms tagged 0 stayed where the potentials put them, and those tagged 2 moved as one body. The undoped stacks' and crystalline oxides' values were calculated beforehand in our DFT code, with the same PAW files. A threshold shift is the vacuum step of a blank, which is the same stack with a layer of HfO₂, less this stack's. The learned potential is poor for open 4f shells, so it melted La in place of Pm, and only the DFT relaxation tells the two apart. There Pm is trivalent, with its 4f electrons held in the core, so their levels are left out of the gap.", "check_against_measurements": "This method missed its check: for six elements, differences between mean shifts were 0.32 V off, where 0.25 was allowed and predicting no change gives 0.44. That supports a large change's direction, and not its size. The other quantities are unchecked. No measured shift was compared for Pm.", "limits": "There is no silicon channel, gate metal or fixed charge, and the layer was put at the interface by hand. The potentials have no explicit long-range electrostatics. PET-MAD's energies favour large dipoles more than r²SCAN's do, so it probably exaggerates differences between layers. The slab's free faces can set its gap. The melt's height is fixed by an assumed volume for each oxide, which the added thickness mostly repeats.", "note": "This is one small glass. Its step scatters from glass to glass by 0.6 to 1.2 V, depending on the layer, so only the mean of many is a prediction. A state's shares are as our DFT code divides it among the atoms, and another division would give other shares.", "caution": "Some of these results are doubtful; see the notes after them.", "zero_of_the_shifts": "The blank only adds HfO₂ to HfO₂, which should shift nothing, yet its vacuum step lies 0.26 ± 0.05 V from that of the stack with no layer, for an unknown cause. So the zero of these shifts is unsure by about that much, and those from the blank were mostly more negative than the measured ones. This layer's mean shift is negative from the blank and positive from the stack with no layer, so the calculation doesn't show which way it moves a threshold.", "threshold_shift_of_all_cells_V": {"mean": -0.23, "standard_error": 0.068, "cells": 128, "mean_from_the_stack_with_no_layer": 0.035}, "r2SCAN": {"vacuum_step_hafnia_less_silica_eV": -0.563, "slab_gap_eV": 3.051, "highest_filled_state_shares": {"Si": 0.0, "O": 0.95, "Hf": 0.05, "Ta": 0.0, "Pm": 0.0}, "lowest_empty_state_shares": {"Si": 0.01, "O": 0.35, "Hf": 0.01, "Ta": 0.62, "Pm": 0.01}, "threshold_shift_V": -1.042, "largest_force_left_eV_per_angstrom": 0.089, "dopants": {"Pm": {"effective_coordination_number": 4.09, "oxygen_bond_angstrom": 2.318, "share_of_its_oxygens_on_Si": 0.4, "share_of_its_oxygens_on_Hf": 0.7}, "Ta": {"effective_coordination_number": 4.75, "oxygen_bond_angstrom": 1.928, "share_of_its_oxygens_on_Si": 0.27, "share_of_its_oxygens_on_Hf": 0.45}}, "Si_O_Si_bridges": 41, "oxygens_on_one_Si": 14, "O_O_bonds": 0}, "structure_from_the_learned_potentials": {"cell_angstrom": [10.5, 10.5, 30.0], "elements": "Si Si O O Si O O Si O Si Si Si O O O O Si Si O O O O Si O O O O O Si O Si O O O O O Si O Si O Si O O O O O O O O O Si O Si Si Si Si O Si O O O O O Si Si O O O O O O Si O Hf O Hf O O O O O O O O O Hf O Hf Hf O O O O O O Hf Hf O Hf Hf O O O O O O Hf Hf O Hf Hf Hf O O Hf O Hf O O Hf O Hf O O Hf Hf O Hf O O O O O O Hf O O O O Hf O Hf O O O O O Ta Ta O O O O O O O O O O Ta O O O Ta Pm Ta O Pm Ta O", "tags": "01100001000110100010110101011010010101101011100000010111000111101101010122212111112121121221121211112112222111212221222222221211222111221122111111111111111111111111111111", "positions_angstrom": [[4.136, 7.156, 6.51], [7.578, 1.448, 12.397], [7.49, 1.772, 10.806], [8.192, 3.64, 8.828], [0.783, 10.255, 6.162], [3.46, 0.611, 9.194], [5.888, 6.121, 8.729], [5.858, 6.366, 11.549], [10.328, 5.417, 8.107], [1.398, 2.364, 6.655], [1.23, 7.497, 6.081], [5.54, 0.513, 14.375], [8.879, 0.718, 12.942], [1.045, 3.868, 6.232], [1.562, 3.922, 9.502], [9.166, 0.664, 9.027], [3.33, 0.616, 7.587], [4.938, 7.411, 9.125], [3.916, 0.181, 14.325], [4.761, 0.127, 7.047], [5.928, 4.578, 15.046], [7.288, 7.947, 16.786], [5.347, 4.935, 7.706], [9.769, 7.634, 14.43], [4.253, 4.158, 8.616], [5.745, 1.992, 15.1], [7.31, 9.97, 7.263], [1.232, 6.38, 10.145], [8.908, 7.345, 11.236], [4.71, 5.647, 6.391], [8.603, 2.185, 9.703], [0.608, 2.029, 8.036], [0.932, 1.259, 5.526], [1.649, 1.584, 10.588], [3.703, 7.352, 8.069], [3.321, 5.05, 10.989], [5.804, 9.42, 7.331], [5.757, 4.78, 11.016], [7.428, 9.53, 16.268], [8.168, 1.87, 6.881], [0.809, 2.512, 9.592], [9.794, 10.191, 6.758], [9.233, 8.721, 12.007], [6.212, 0.702, 12.908], [5.5, 6.594, 13.1], [0.265, 6.257, 5.638], [1.03, 7.616, 7.71], [5.348, 8.243, 6.263], [2.071, 10.156, 7.18], [5.714, 8.797, 8.835], [7.937, 3.423, 7.255], [9.937, 2.703, 10.414], [8.584, 0.428, 7.505], [2.656, 0.535, 13.27], [4.444, 4.111, 10.292], [1.748, 4.967, 10.717], [6.418, 3.913, 7.078], [10.377, 4.962, 6.544], [2.784, 7.264, 5.653], [4.761, 7.281, 10.714], [7.344, 6.936, 11.196], [9.606, 6.16, 12.18], [6.176, 9.744, 15.156], [0.256, 6.779, 8.875], [3.232, 1.275, 10.611], [3.366, 0.224, 11.837], [2.973, 2.084, 6.957], [9.491, 7.406, 9.698], [0.846, 8.879, 5.311], [3.18, 4.504, 14.806], [8.918, 4.305, 6.3], [9.853, 6.182, 13.773], [3.595, 0.463, 24.625], [10.214, 7.46, 23.162], [6.081, 2.211, 22.862], [8.6, 5.818, 20.431], [6.078, 5.71, 22.869], [4.656, 7.475, 21.174], [5.214, 9.05, 19.168], [8.791, 9.858, 15.442], [8.404, 2.769, 16.129], [9.995, 5.687, 19.052], [0.829, 9.209, 22.869], [7.484, 4.066, 20.698], [0.827, 5.711, 22.875], [2.491, 7.507, 17.918], [4.931, 3.937, 17.357], [2.302, 2.212, 24.254], [5.968, 0.586, 19.017], [8.843, 3.96, 24.63], [8.804, 2.216, 22.666], [7.586, 7.678, 19.915], [4.656, 2.22, 19.159], [3.557, 2.218, 22.67], [4.741, 0.489, 20.981], [10.214, 3.961, 23.159], [3.297, 2.227, 20.596], [2.336, 5.541, 18.736], [0.912, 4.202, 19.357], [8.543, 2.224, 20.442], [6.079, 9.21, 22.866], [7.238, 10.444, 17.555], [10.005, 3.83, 20.878], [3.555, 9.209, 22.673], [3.592, 3.96, 24.628], [8.801, 5.71, 22.673], [2.3, 5.709, 24.258], [3.703, 9.191, 20.572], [0.358, 2.745, 14.897], [8.842, 9.166, 20.532], [2.3, 9.209, 24.257], [9.818, 9.611, 13.696], [8.843, 0.463, 24.62], [8.842, 7.46, 24.632], [7.55, 9.209, 24.254], [9.821, 7.442, 21.118], [10.218, 0.461, 23.153], [6.402, 3.959, 24.679], [3.552, 5.71, 22.672], [7.551, 2.212, 24.25], [3.592, 7.46, 24.627], [4.967, 0.461, 23.155], [6.404, 0.462, 24.68], [1.152, 3.959, 24.686], [3.45, 5.809, 20.555], [7.549, 5.709, 24.257], [10.078, 0.591, 20.936], [5.941, 3.95, 19.308], [1.154, 0.462, 24.68], [1.152, 7.463, 24.689], [6.401, 7.461, 24.682], [2.265, 4.09, 20.851], [4.411, 7.071, 17.137], [1.726, 2.253, 19.192], [4.964, 3.96, 23.154], [8.804, 9.207, 22.671], [4.737, 3.94, 21.013], [2.18, 0.285, 20.653], [0.83, 2.212, 22.866], [4.964, 7.458, 23.156], [4.57, 0.29, 17.335], [6.093, 7.28, 18.476], [7.537, 0.294, 20.418], [5.002, 5.811, 19.316], [9.759, 1.864, 18.682], [4.208, 2.568, 10.759], [0.901, 0.791, 17.039], [4.395, 3.283, 15.804], [0.789, 0.435, 19.299], [7.359, 5.566, 18.486], [2.903, 8.846, 15.974], [2.493, 2.156, 13.342], [1.296, 10.251, 13.65], [3.061, 2.028, 16.097], [1.198, 4.288, 12.11], [8.674, 5.246, 14.581], [7.149, 2.325, 18.941], [7.558, 2.952, 13.105], [0.381, 3.901, 17.284], [2.904, 0.061, 16.711], [0.894, 7.208, 16.95], [2.478, 7.664, 19.971], [2.344, 9.727, 18.404], [10.213, 2.313, 16.774], [9.371, 6.518, 16.976], [7.538, 3.749, 14.761], [0.688, 5.457, 14.322], [4.313, 7.004, 14.898], [1.587, 3.765, 13.908], [10.135, 9.441, 19.003]]}, "structure_after_r2SCAN": {"cell_angstrom": [10.5, 10.5, 30.0], "elements": "Si Si O O Si O O Si O Si Si Si O O O O Si Si O O O O Si O O O O O Si O Si O O O O O Si O Si O Si O O O O O O O O O Si O Si Si Si Si O Si O O O O O Si Si O O O O O O Si O Hf O Hf O O O O O O O O O Hf O Hf Hf O O O O O O Hf Hf O Hf Hf O O O O O O Hf Hf O Hf Hf Hf O O Hf O Hf O O Hf O Hf O O Hf Hf O Hf O O O O O O Hf O O O O Hf O Hf O O O O O Ta Ta O O O O O O O O O O Ta O O O Ta Pm Ta O Pm Ta O", "tags": "01100001000110100010110101011010010101101011100000010111000111101101010122212111112121121221121211112112222111212221222222221211222111221122111111111111111111111111111111", "positions_angstrom": [[4.136, 7.156, 6.51], [7.551, 1.535, 12.326], [7.445, 1.813, 10.729], [8.192, 3.64, 8.828], [0.783, 10.255, 6.162], [3.46, 0.611, 9.194], [5.888, 6.121, 8.729], [5.832, 6.455, 11.565], [10.328, 5.417, 8.107], [1.398, 2.364, 6.655], [1.23, 7.497, 6.081], [5.552, 0.677, 14.331], [8.855, 0.775, 12.813], [1.045, 3.868, 6.232], [1.554, 3.955, 9.446], [9.166, 0.664, 9.027], [3.33, 0.616, 7.587], [4.938, 7.411, 9.125], [3.921, 0.344, 14.301], [4.761, 0.127, 7.047], [5.876, 4.712, 14.882], [7.447, 8.131, 16.631], [5.347, 4.935, 7.706], [9.728, 7.745, 14.336], [4.253, 4.158, 8.616], [5.75, 2.173, 15.012], [7.31, 9.97, 7.263], [1.239, 6.414, 10.132], [8.866, 7.422, 11.17], [4.71, 5.647, 6.391], [8.611, 2.19, 9.684], [0.608, 2.029, 8.036], [0.932, 1.259, 5.526], [1.691, 1.651, 10.58], [3.703, 7.352, 8.069], [3.298, 5.04, 10.985], [5.804, 9.42, 7.331], [5.742, 4.854, 11.05], [7.524, 9.713, 16.142], [8.168, 1.87, 6.881], [0.819, 2.54, 9.583], [9.794, 10.191, 6.758], [9.274, 8.797, 11.893], [6.168, 0.842, 12.837], [5.482, 6.733, 13.094], [0.265, 6.257, 5.638], [1.03, 7.616, 7.71], [5.348, 8.243, 6.263], [2.071, 10.156, 7.18], [5.714, 8.797, 8.835], [7.937, 3.423, 7.255], [9.944, 2.698, 10.401], [8.584, 0.428, 7.505], [2.675, 0.681, 13.219], [4.463, 4.146, 10.302], [1.733, 4.984, 10.675], [6.418, 3.913, 7.078], [10.377, 4.962, 6.544], [2.784, 7.264, 5.653], [4.7, 7.296, 10.696], [7.286, 7.068, 11.142], [9.522, 6.219, 12.109], [6.261, 9.935, 15.064], [0.256, 6.779, 8.875], [3.271, 1.318, 10.595], [3.396, 0.277, 11.821], [2.973, 2.084, 6.957], [9.467, 7.411, 9.636], [0.846, 8.879, 5.311], [3.136, 4.719, 14.692], [8.918, 4.305, 6.3], [9.788, 6.282, 13.695], [3.654, 0.701, 24.41], [10.274, 7.698, 22.946], [6.14, 2.449, 22.646], [8.67, 6.056, 20.233], [6.138, 5.948, 22.653], [4.704, 7.706, 20.96], [5.279, 9.263, 18.961], [8.88, 10.065, 15.315], [8.363, 2.896, 16.01], [10.031, 5.888, 18.826], [0.889, 9.447, 22.654], [7.54, 4.317, 20.495], [0.886, 5.949, 22.659], [2.472, 7.718, 17.717], [4.874, 4.182, 17.217], [2.361, 2.45, 24.038], [6.026, 0.799, 18.853], [8.902, 4.198, 24.414], [8.863, 2.454, 22.45], [7.654, 7.884, 19.695], [4.707, 2.43, 18.948], [3.616, 2.456, 22.454], [4.801, 0.707, 20.759], [10.274, 4.199, 22.943], [3.347, 2.458, 20.381], [2.397, 5.752, 18.514], [0.967, 4.422, 19.131], [8.593, 2.456, 20.268], [6.139, 9.448, 22.651], [7.322, 10.634, 17.419], [10.068, 4.058, 20.662], [3.614, 9.447, 22.457], [3.652, 4.198, 24.412], [8.86, 5.948, 22.458], [2.36, 5.947, 24.043], [3.759, 9.405, 20.362], [0.302, 2.833, 14.717], [8.896, 9.385, 20.319], [2.36, 9.447, 24.041], [9.845, 9.716, 13.581], [8.902, 0.701, 24.404], [8.901, 7.698, 24.416], [7.609, 9.447, 24.039], [9.887, 7.673, 20.896], [10.277, 0.699, 22.937], [6.461, 4.197, 24.464], [3.611, 5.948, 22.456], [7.611, 2.45, 24.034], [3.651, 7.698, 24.411], [5.027, 0.699, 22.94], [6.464, 0.7, 24.464], [1.211, 4.197, 24.47], [3.503, 6.04, 20.341], [7.609, 5.947, 24.041], [10.142, 0.825, 20.743], [5.999, 4.174, 19.114], [1.214, 0.7, 24.464], [1.211, 7.701, 24.474], [6.461, 7.699, 24.466], [2.311, 4.324, 20.634], [4.475, 7.254, 16.932], [1.777, 2.476, 18.98], [5.023, 4.198, 22.939], [8.863, 9.445, 22.456], [4.785, 4.158, 20.794], [2.244, 0.507, 20.446], [0.889, 2.45, 22.651], [5.024, 7.696, 22.94], [4.599, 0.468, 17.126], [6.141, 7.492, 18.251], [7.599, 0.523, 20.236], [5.088, 6.044, 19.142], [9.793, 2.064, 18.519], [4.268, 2.592, 10.738], [0.932, 0.978, 16.869], [4.374, 3.495, 15.675], [0.844, 0.652, 19.113], [7.414, 5.773, 18.211], [2.912, 8.966, 15.801], [2.536, 2.302, 13.242], [1.318, 10.388, 13.586], [3.046, 2.222, 15.953], [1.111, 4.331, 12.031], [8.621, 5.384, 14.537], [7.201, 2.546, 18.766], [7.602, 3.046, 13.009], [0.352, 4.074, 17.062], [2.94, 0.229, 16.506], [0.848, 7.416, 16.828], [2.522, 7.877, 19.771], [2.385, 9.924, 18.205], [10.185, 2.452, 16.63], [9.332, 6.627, 16.794], [7.486, 3.855, 14.656], [0.642, 5.571, 14.213], [4.115, 7.056, 14.787], [1.55, 3.877, 13.828], [10.189, 9.67, 18.808]]}, "notes_on_the_results": {"known_limit": "Where our DFT code holds a lanthanide's 4f shell in the core, it uses pslibrary's PAW files with an added f projector. That projector was set by agreement with VASP, so a repeat in VASP isn't wholly independent. "}, "run_times": ["melt and quench of 2 cells with the learned potential PET-MAD, 64 runs (170 atoms): 2,063 to 6,745 s each on 4 vCPUs (AMD EPYC, Intel Xeon).", "r²SCAN relaxation in our DFT code, 128 runs (170 atoms): 132 to 729 s each on 16 vCPUs (AMD EPYC, Intel Xeon).", "HSE06 single point in our DFT code, 4 runs (170 atoms): 686 to 1,830 s each on 16 vCPUs (AMD EPYC, Intel Xeon)."]}